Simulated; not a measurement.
{"formula": "Ti2AlB6", "space_group": "P6/mmm", "property": "orbital make-up of the electronic states", "method": {"name": "r²SCAN, with Löwdin's projections of the states", "program": "our DFT code", "known_error": "In our tests on 61 crystals, our DFT code and VASP agreed within 0.05 eV on a centre and 1 point on a share nine times in ten, but another choice of orbitals often changes a share by 10 to 60% of itself, and typically moves a centre by 0.1 eV, or by 0.3 for an early metal's d and 0.7 for a metal's p."}, "notes": ["Our DFT code projects the states on free atoms' orbitals, made orthogonal by Löwdin's method, and our own script averages over energy, so counts and shares are approximate.", "A shell's centre is the mean energy of the middle 80% of its filled states, over all its element's atoms, and its marks are the means around their 10% and 90% points. Its count includes its share of the bonds, so a formally empty shell has one too.", "Energies are from the Fermi level, and states are counted down to −17 eV. A shell may have gaps between its marks, so its centre is a mean and needn't be a level. Weight in a distant band can pull a mark far out, and the centre too.", "Densities of states are of both spins, and are converged to about 5%, except beside narrow peaks and in dips. Those at the Fermi level are averaged over about 0.1 eV, so beside a steep edge they take in its tail.", "The rest of the states lies in shells that aren't named, such as most elements' outer s, or in no orbital, as between the atoms. Most metals' empty p shells aren't projected on, so their neighbours' counts and shares take in part of that weight."], "caution": "The crystal's structure or ground state is in some doubt; see the notes after the results.", "structure": {"cell": {"a": 3.004, "c": 9.802}, "sites": [["Ti", "2e", 0, 0, 0.3381], ["Al", "1a", 0, 0, 0], ["B", "2d", "1/3", "2/3", 0.5], ["B", "4h", "1/3", "2/3", 0.1655]], "relaxed_in": "r²SCAN", "starting_structure": "a calculated one, made by putting other elements into a structure from the Materials Project or the Crystallography Open Database and relaxing it with the learned potential PET-OMat"}, "values": {"filled_shells": {"Ti 3d": {"electrons_per_atom": 2.8, "centre_eV": -3.02, "lower_mark_eV": -7.9, "upper_mark_eV": -0.6}, "Al 3p": {"electrons_per_atom": 1.4, "centre_eV": -8.33, "lower_mark_eV": -13.5, "upper_mark_eV": -2.7}, "B 2p": {"electrons_per_atom": 2.7, "centre_eV": -5.26, "lower_mark_eV": -10.3, "upper_mark_eV": -2.1}}, "states_at_the_fermi_level_per_eV_per_atom": 0.16, "mean_states_per_eV_per_atom_in_ranges_from_the_fermi_level": {"−1.5 to 0 eV": 0.2, "−0.3 to 0 eV": 0.18, "0 to 0.3 eV": 0.14, "0 to 1.5 eV": 0.22}, "shares_at_the_fermi_level_percent": {"Ti 3d": 62, "B 2p": 26, "Al 3p": 3, "the rest": 10}, "states_at_the_fermi_level_per_eV_per_atom_of_its_element": {"Ti 3d": 0.46, "Al 3p": 0.038, "B 2p": 0.063}}, "ground_state": {"method": "r²SCAN", "program": "our DFT code", "energy_above_hull_meV_per_atom": 41, "magnetic_order": "none"}, "notes_on_the_results": {"notes": ["Within 1.5 eV of the Fermi level the density of states, per eV and atom and averaged over about 0.1 eV, is highest (0.42) at the upper end of that range. Within 1.5 eV of the Fermi level it is lowest (0.11) at +0.35 eV.", "The remaining notes are on the crystal's structure and ground state.", "Another structure of this formula, one from Alexandria in space group P6/mmm too but with its atoms arranged differently, lies 5 meV per atom below the crystal."]}, "run_times": {"this_property": ["Our DFT code, r²SCAN single point with density of states (9 atoms, 784 k-points, 4,375-point k-mesh for the density of states): 19 s on 4 vCPUs (AMD EPYC)."]}}